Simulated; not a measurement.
{"about": "The threshold displacement energy is the least kinetic energy that one atom of a crystal has to be given for a defect to be left behind. It decides which ions and electrons damage the crystal in plasma etching, ion implantation and electron microscopy, and it depends strongly on the direction of the kick.", "case": "Ga, bonded to 4 P, in GaP (zinc blende structure), kicked in one direction (random direction 1, along [−1 1 0.2], 43° from pointing at a bonded neighbour)", "series": ["Displacing Ga, bonded to 4 P, in GaP (zinc blende structure), as the kick's direction (indexed in cubic axes) changes", "Displacing an atom A, bonded to 4 X, in crystals AX of the zinc blende structure, with the kick's direction fixed (random direction 1, along [−1 1 0.2], 43° from pointing at a bonded neighbour), as the crystal changes"], "method": "Born–Oppenheimer molecular dynamics in r²SCAN, in VASP (plane waves to 300 eV, the PAW files Ga, P, one mean-value k-point, no spin, and Gaussian smearing of 0.1 eV), in a cell of 144 atoms at the lattice constants of r²SCAN. One atom of the relaxed crystal is given the kick, and our own velocity Verlet integrator moves the atoms on VASP's forces. Friction on the half of the atoms that lie farthest from the kick stands in for the rest of the crystal. A trajectory ends once every atom is back on a site of its own element, though not necessarily its first one, or once the damage has stopped changing. What is left is then relaxed, and counts as damage if an atom is still out of place and the cell lies over 0.5 eV above the perfect one. The kick is raised in strides of 20%, or more while no atom gets far, and the first stride that leaves damage is halved. Where an atom first went over 1.8 bonds and came back, at under two thirds of the threshold, the kicks 9.5% on either side are tried too.", "limits": "The nuclei are classical and start at rest, with no thermal or zero-point motion, which would blur the threshold. The electrons stay in their lowest state without spin, so excited states and doping play no part. The cell as a whole is neutral, though a vacancy and an interstitial in it can take opposite charges. Damage counts as lasting if it's still there at the end, however small the barrier to its healing, so much of it may not survive at room temperature. A stronger kick doesn't always leave more damage, and a narrow window of damage can be missed between the kicks that were tried, or below them.", "tests_of_the_method": "The cell's size, the friction and the rules for ending a trajectory were tested without DFT, on 180 thresholds in eight classical models of Si, diamond, SiC, GaN, CdTe, quartz and MgO, against longer runs in cells of about 4,000 atoms with no friction, and with the damage relaxed in both. Of the thresholds for any damage, 60% were the same and 86% within 20%, but 8% differed by over a factor of 1.5, and those for a vacancy and an interstitial did about as well. In the same models a search in steps of 9.5% found a lower window of damage in a tenth of the cases, a median 30% lower. The PAW files' errors at short range are from two free atoms' energy in r²SCAN, in VASP at 400 eV, less that with all electrons, in PySCF. Of 24 relaxed vacancy–interstitial pairs that were drawn at random (in Al2O3, AlN, GaAs, Ge, MgO, Si3N4, SiC, SiGe, SiO2), and run for 0.5 ps at about 250 K, 24 lasted. ", "lab_check": "In tetrahedral semiconductors this method passed its check against measurements. It sets r²SCAN's least threshold for a vacancy and an interstitial, over 10 to 16 directions, against one study's least threshold for each atom, as measured by irradiation with electrons: Si in Si, 10.4 against 12.9 eV (−19%, Loferski and Rappaport, Phys. Rev. 111, 432 (1958)); Ge in Ge, 9.52 against 14.5 eV (−34%, Loferski and Rappaport, Phys. Rev. 111, 432 (1958)); C in diamond, 31.1 against 35 eV (−11%, Phys. Rev. B 14, 3690 (1976)); C in SiC (3C), 18 against 21 eV (−14%, Limoge, C. R. Physique 9, 370 (2008)); As in GaAs, 10.4 against 10 eV (+4%, Barry et al., IEEE Trans. Nucl. Sci. 37, 1726 (1990)); P in InP, 10.4 against 8 eV (+30%, Massarani and Bourgoin, Phys. Rev. B 34, 2470 (1986)); Ga in GaN, 23.7 against 19 eV (+25%, IEEE Trans. Nucl. Sci. (2002)). The median error is 19%, against a pass mark of 25%. Of the 13 pairs whose measured values differ by a factor of 1.5 or more, 11 are in the right order, against a mark of 80%, and the error in their log ratios is 32% of those ratios' size, against a mark of 50%. Our rule for an empty site was changed after InP's first results had been seen. That is 7 of the 14 atoms that were planned, and the rest were left out for their cost and their little use in chips. Indium in InP wasn't among them, as its two measurements disagree (3 to 4 eV, and 6.7), but our 10.4 eV is at least 55% over both, and with 6.7 the pairs' order would just miss its mark. Our damage may be among any element and has to last only a picosecond or less, whereas a measurement is put down to one element, and sees only defects that last far longer.", "crystal_in_r²SCAN": {"name": "GaP (zinc blende structure)", "axes_in_which_directions_are_indexed_Å": {"a": [5.467, 0.0, 0.0], "b": [0.0, 5.467, 0.0], "c": [0.0, 0.0, 5.467]}, "volume_per_atom_Å³": 20.42, "masses_Da": {"Ga": 69.72, "P": 30.97}, "shortest_distance_between_the_supercell's_images_Å": 15.9, "the_struck_atom's_bonds_Å": {"P": [2.37, 2.37, 2.37, 2.37]}, "the_struck_atom's_Bader_charge": 0.8, "mean_Bader_charges": {"Ga": 0.8, "P": -0.8}}, "direction": {"name": "random direction 1, along [−1 1 0.2], 43° from pointing at a bonded neighbour", "unit_vector": [-0.699, 0.702, 0.137], "atoms_near_its_line": [{"element": "P", "ahead_Å": 0.18, "aside_Å": 2.36}, {"element": "P", "ahead_Å": 0.19, "aside_Å": 2.36}, {"element": "P", "ahead_Å": 1.73, "aside_Å": 1.62}, {"element": "Ga", "ahead_Å": 3.83, "aside_Å": 0.53}, {"element": "P", "ahead_Å": 4.01, "aside_Å": 2.11}, {"element": "P", "ahead_Å": 4.02, "aside_Å": 2.09}]}, "threshold_displacement_energy_in_r²SCAN": {"for_any_lasting_damage": {"eV": 12.5, "between_eV": [11.9, 13.1]}, "for_a_vacancy_and_an_interstitial": {"eV": 12.5, "between_eV": [11.9, 13.1]}, "about": "Each is the middle of the two kicks that it lies between. The second needs an empty site: one that is left over when as many sites as possible are each given an atom of their own, within 0.8 of their shortest bond, or 0.65 for an atom of another element that has a nearer site. The second is usually sought up to three times the first, or 153 eV. The first also counts switched bonds and swapped atoms, if they cost over 0.5 eV. Either counts damage among any of the crystal's elements, and not only the struck one."}, "kicks_tried_in_r²SCAN": [{"kick_eV": 6.91, "outcome": "no damage: the crystal healed", "farthest_move_of_the_struck_atom_Å": 2.12, "most_kinetic_energy_of_another_atom_eV": 1.4, "fs": 271, "steps": 61, "drift_in_energy_as_percent_of_the_kick": 0.7}, {"kick_eV": 8.29, "outcome": "no damage: the crystal healed", "farthest_move_of_the_struck_atom_Å": 2.39, "most_kinetic_energy_of_another_atom_eV": 1.8, "fs": 294, "steps": 68, "drift_in_energy_as_percent_of_the_kick": 0.7}, {"kick_eV": 9.95, "outcome": "no damage: the crystal healed", "farthest_move_of_the_struck_atom_Å": 2.72, "most_kinetic_energy_of_another_atom_eV": 2.2, "fs": 352, "steps": 84, "drift_in_energy_as_percent_of_the_kick": 1.1}, {"kick_eV": 11.9, "outcome": "no damage: the crystal healed", "farthest_move_of_the_struck_atom_Å": 3.25, "most_kinetic_energy_of_another_atom_eV": 2.5, "fs": 479, "steps": 115, "drift_in_energy_as_percent_of_the_kick": -0.6}, {"kick_eV": 13.1, "outcome": "damage (empty sites: 1 Ga; atoms between sites or sharing one: 1 Ga)", "farthest_move_of_the_struck_atom_Å": 4.95, "most_kinetic_energy_of_another_atom_eV": 1.6, "stored_energy_eV": 6.43, "fs": 484, "steps": 106, "drift_in_energy_as_percent_of_the_kick": -0.5}, {"kick_eV": 14.3, "outcome": "damage (empty sites: 1 Ga; atoms between sites or sharing one: 1 Ga)", "farthest_move_of_the_struck_atom_Å": 4.91, "most_kinetic_energy_of_another_atom_eV": 1.7, "stored_energy_eV": 6.43, "fs": 568, "steps": 124, "drift_in_energy_as_percent_of_the_kick": -1.0}], "course_of_the_weakest_damaging_kick_in_r²SCAN": {"kick_eV": 13.1, "columns": ["fs", "the struck atom's distance from its site, Å", "its kinetic energy, eV", "the cell's potential energy, eV"], "rows": [[6.77, 0.4, 12.29, 0.79], [8.7, 0.52, 11.81, 1.24], [12.68, 0.74, 10.61, 2.23], [19.11, 1.07, 8.87, 3.08], [26.09, 1.39, 7.65, 3.57], [39.08, 1.93, 5.41, 5.85], [59.57, 2.55, 2.45, 8.15], [88.94, 3.06, 1.15, 9.49], [130.65, 3.54, 0.38, 10.23], [196.67, 3.94, 0.08, 9.83], [290.58, 4.21, 0.13, 9.65], [436.68, 4.87, 0.13, 9.04]], "highest_potential_energy": {"eV": 10.26, "as_percent_of_the_kick": 78, "fs": 125.4, "the_struck_atom's_distance_from_its_site_Å": 3.49}, "most_kinetic_energy_of_another_atom": {"element": "P", "eV": 1.64, "fs": 26.1}, "closest_approaches_Å": {"Ga–Ga": 2.11, "Ga–P": 1.94, "P–P": 3.01}, "error_of_the_PAW_files_for_two_free_atoms_that_close_as_percent_of_the_kick": {"Ga–Ga": -0.1, "Ga–P": 0.7}}, "what_it_leaves_in_r²SCAN": {"kick_eV": 13.1, "the_struck_atom_ends": "between sites, 4.6 Å from its start", "empty_sites": [{"element": "Ga", "from_the_struck_atom's_site_Å": 0.0}], "atoms_out_of_place": 1, "those_atoms": [{"atom": "the struck Ga (number 0)", "moved_Å": 4.58, "nearest_site": "P", "from_that_site_Å": 2.32, "from_the_nearest_empty_site_or_its_periodic_image_Å": 4.58, "neighbours_Å": [["P", 2.36], ["P", 2.36], ["P", 2.36], ["P", 2.44], ["Ga", 2.91], ["Ga", 2.92], ["Ga", 2.92], ["Ga", 2.94]]}], "atoms_that_took_a_like_atom's_site": 0, "stored_energy_eV": 6.43, "stored_as_percent_of_the_kick": 49}, "energies_by_method": {"about": "Single points in VASP, without spin, on the r²SCAN structures from the kick of 13.1 eV, each less the perfect cell's energy in the same method. They show how far the methods agree on the energies behind the threshold, and aren't thresholds themselves.", "potential_energy_of_its_highest_frame": {"r²SCAN": {"eV": 10.26}, "PBEsol": {"eV": 9.01, "percent_over_r²SCAN": -12.2}, "RPBE": {"eV": 9.25, "percent_over_r²SCAN": -9.8}, "HSE06": {"eV": 10.4, "percent_over_r²SCAN": 1.4}, "with_other_settings": {"r²SCAN on four k-points": {"eV": 10.25, "percent_over_r²SCAN": 0.0}}, "the_methods_agree_on_its_sign": true}, "energy_stored_in_the_relaxed_damage": {"r²SCAN": {"eV": 6.43}, "PBEsol": {"eV": 5.56, "percent_over_r²SCAN": -13.4}, "RPBE": {"eV": 5.65, "percent_over_r²SCAN": -12.1}, "HSE06": {"eV": 6.54, "percent_over_r²SCAN": 1.8}, "with_other_settings": {"r²SCAN on four k-points": {"eV": 6.45, "percent_over_r²SCAN": 0.3}}, "the_methods_agree_on_its_sign": true}, "spin": "In r²SCAN, a start from parallel moments on the atoms around the damage finds no lower state with spin."}, "projectiles_from_r²SCAN's_threshold_for_any_damage": {"about": "The least energy with which each could hand a free atom of this element 12.5 eV, in one head-on collision. These aren't a real ion's thresholds: it loses energy on its way in and pushes on several atoms at once, but in a compound can hand on more by way of another element's atom.", "ions_eV": {"H": 222.0, "He": 60.9, "B": 26.9, "F": 18.6, "Ar": 13.5, "As": 12.5, "Xe": 13.8}, "electron_keV": 306.0}, "structures": {"about": "Lengths are in Å, positions are Cartesian, and atoms are counted from 0.", "primitive_cell": {"symbols": ["Ga", "P"], "cell": [[0.0, 2.7334, 2.7334], [2.7334, 0.0, 2.7334], [2.7334, 2.7334, 0.0]], "positions": [[5.4668, 5.4668, 5.4668], [1.3667, 1.3667, 1.3667]]}, "struck_atom_of_the_primitive_cell": 0, "supercell_in_primitive_vectors": [[-5, 2, 2], [-2, 5, -1], [2, 1, -5]], "struck_atom_of_the_supercell": {"number": 0, "starts_at": [19.134, -5.467, 2.733]}, "supercell_after_the_kick_of_13.1_eV": {"symbols": ["Ga", "P", "Ga", "P", "Ga", "P", "Ga", "P", "Ga", "P", "Ga", "P", "Ga", "P", "Ga", "P", "Ga", "P", "Ga", "P", "Ga", "P", "Ga", "P", "Ga", "P", "Ga", "P", "Ga", "P", "Ga", "P", "Ga", "P", "Ga", "P", "Ga", "P", "Ga", "P", "Ga", "P", "Ga", "P", "Ga", "P", "Ga", "P", "Ga", "P", "Ga", "P", "Ga", "P", "Ga", "P", "Ga", "P", "Ga", "P", "Ga", "P", "Ga", "P", "Ga", "P", "Ga", "P", "Ga", "P", "Ga", "P", "Ga", "P", "Ga", "P", "Ga", "P", "Ga", "P", "Ga", "P", "Ga", "P", "Ga", "P", "Ga", "P", "Ga", "P", "Ga", "P", "Ga", "P", "Ga", "P", "Ga", "P", "Ga", "P", "Ga", "P", "Ga", "P", "Ga", "P", "Ga", "P", "Ga", "P", "Ga", "P", "Ga", "P", "Ga", "P", "Ga", "P", "Ga", "P", "Ga", "P", "Ga", "P", "Ga", "P", "Ga", "P", "Ga", "P", "Ga", "P", "Ga", "P", "Ga", "P", "Ga", "P", "Ga", "P", "Ga", "P", "Ga", "P"], "cell": [[10.9336, -8.2002, -8.2002], [10.9336, -8.2002, 8.2002], [-10.9336, -8.2002, 8.2002]], "positions": [[16.49, -2.82, 5.37], [15.05, -9.57, -1.37], [19.06, -8.15, 5.39], [15.04, -12.29, 1.36], [19.13, -10.93, 8.19], [15.02, -15.01, 4.07], [21.86, -8.2, 8.18], [17.77, -12.29, 4.1], [19.13, -13.67, 10.93], [15.08, -17.81, 6.78], [13.67, -2.73, -0.04], [9.58, -6.84, -4.09], [13.61, -5.58, 2.62], [9.6, -9.54, -1.34], [16.45, -2.79, 2.46], [12.32, -6.83, -1.37], [13.67, -8.24, 5.47], [9.58, -12.29, 1.36], [16.45, -5.74, 5.41], [12.32, -9.57, 1.37], [13.65, -10.95, 8.22], [9.56, -15.03, 4.1], [16.4, -8.24, 8.2], [12.3, -12.3, 4.1], [19.24, -5.58, 8.25], [15.05, -9.57, 4.09], [13.64, -13.67, 10.93], [9.55, -17.76, 6.84], [16.4, -10.94, 10.94], [12.3, -15.03, 6.82], [19.14, -8.21, 10.94], [15.03, -12.3, 6.83], [13.65, -16.38, 13.65], [9.56, -20.5, 9.57], [10.91, -2.74, 2.72], [6.86, -6.81, -1.35], [8.19, -8.21, 5.47], [4.08, -12.33, 1.39], [10.92, -5.48, 5.46], [6.86, -9.55, 1.39], [13.54, -2.77, 5.43], [9.58, -6.83, 1.37], [8.13, -11.02, 8.25], [4.1, -15.04, 4.1], [10.93, -8.22, 8.2], [6.84, -12.3, 4.11], [13.65, -5.48, 8.21], [9.57, -9.57, 4.11], [16.43, -2.77, 8.32], [12.3, -6.85, 4.11], [10.89, -11.01, 11.01], [6.84, -15.03, 6.86], [13.67, -8.21, 10.94], [9.56, -12.32, 6.86], [16.41, -5.48, 10.96], [12.29, -9.59, 6.84], [10.89, -13.59, 13.59], [6.84, -17.74, 9.57], [13.67, -10.93, 13.67], [9.45, -14.92, 9.68], [5.47, -5.46, 5.46], [1.36, -9.58, 1.37], [8.2, -2.73, 5.47], [4.11, -6.84, 1.37], [10.91, 0.0, 5.48], [6.84, -4.1, 1.37], [5.47, -8.2, 8.16], [1.36, -12.3, 4.1], [8.21, -5.46, 8.19], [4.1, -9.57, 4.11], [10.91, -2.72, 8.2], [6.84, -6.83, 4.1], [8.31, -8.15, 10.82], [4.12, -12.31, 6.83], [10.94, -5.46, 10.93], [6.85, -9.58, 6.83], [13.66, -2.73, 10.94], [9.57, -6.85, 6.83], [8.47, -10.99, 13.61], [4.16, -15.05, 9.55], [10.97, -8.2, 13.66], [6.99, -12.46, 9.69], [13.68, -5.46, 13.67], [9.58, -9.63, 9.55], [10.97, -10.94, 16.4], [6.99, -14.91, 12.14], [5.49, 0.02, 5.49], [1.34, -4.11, 1.37], [8.2, 2.73, 5.49], [4.1, -1.38, 1.37], [2.74, -5.46, 8.19], [-1.37, -9.54, 4.08], [5.49, -2.71, 8.22], [1.34, -6.83, 4.09], [8.27, 0.07, 8.27], [4.1, -4.11, 4.09], [2.72, -8.19, 10.91], [-1.36, -12.29, 6.83], [5.48, -5.44, 10.92], [1.36, -9.56, 6.81], [8.2, -2.71, 10.92], [4.09, -6.83, 6.82], [10.86, 0.08, 10.86], [6.83, -4.1, 6.83], [5.5, -8.08, 13.62], [1.37, -12.29, 9.55], [8.21, -5.44, 13.66], [4.07, -9.54, 9.53], [10.92, -2.71, 13.64], [6.83, -6.83, 9.55], [8.21, -8.19, 16.41], [4.09, -12.33, 12.27], [10.94, -5.47, 16.38], [6.87, -9.56, 12.27], [8.21, -10.95, 19.15], [4.07, -15.07, 15.07], [5.47, 5.47, 5.47], [1.36, 1.35, 1.37], [2.76, 0.0, 8.2], [-1.49, -4.26, 3.94], [5.54, 2.81, 8.25], [1.37, -1.38, 4.09], [0.0, -5.48, 10.94], [-4.09, -9.57, 6.82], [2.75, -2.74, 10.94], [-1.35, -6.85, 6.77], [5.54, 0.04, 11.01], [1.37, -4.11, 6.82], [2.73, -5.46, 13.67], [-1.37, -9.57, 9.55], [5.47, -2.73, 13.67], [1.36, -6.83, 9.55], [2.66, -8.14, 16.46], [-1.37, -12.3, 12.3], [5.46, -5.45, 16.4], [1.34, -9.55, 12.27], [5.46, -8.2, 19.15], [1.34, -12.33, 15.05], [0.0, -0.02, 10.93], [-4.07, -4.13, 6.84], [-0.02, -2.76, 13.69], [-4.11, -6.85, 9.57], [-0.07, -5.54, 16.47], [-4.1, -9.57, 12.3]]}}, "run_times": ["r²SCAN relaxation of the crystal's own cell in VASP (2 atoms): 31 s on 16 vCPUs (AMD EPYC).", "r²SCAN relaxation in VASP (144 atoms): 185 s on 32 vCPUs (AMD EPYC).", "a leg of a r²SCAN trajectory in VASP, 7 runs (144 atoms): 308 to 3,660 s each on 32 vCPUs (AMD EPYC, Intel Xeon).", "r²SCAN relaxation after a trajectory, in VASP, 2 runs (144 atoms): 312 to 363 s each on 32 vCPUs (AMD EPYC).", "single points in VASP (r²SCAN, PBEsol, RPBE), 3 runs (144 atoms): 117 to 165 s each on 32 vCPUs (AMD EPYC, Intel Xeon).", "single point in VASP (r²SCAN), 4 runs (144 atoms): 167 to 274 s each on 32 vCPUs (AMD EPYC, Intel Xeon).", "single points in VASP (r²SCAN, HSE06), 3 runs (144 atoms): 1,074 to 1,596 s each on 32 vCPUs (Intel Xeon).", "r²SCAN single point in VASP, with Bader's charges by critic2 (144 atoms): 121 s on 32 vCPUs (AMD EPYC)."]}